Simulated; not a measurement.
{"formula": "Rb2TiF6", "space_group": "P6_3mc", "property": "large polarons", "method": {"name": "r²SCAN, by Fröhlich's model and Feynman's solution of it, from the band masses, the Born charges and the vibrations at Γ", "program": "dft", "known_error": "In our tests on six simple semiconductors and halides, the electrons' coupling lay within 20% of the value that follows from measurements in five (listed by Devreese, arXiv:cond-mat/0004497) and was half of it in CuCl (whose measured phonon we took from memory), and holes, edges of d or f bands and compounds of Pb, Bi or Po weren't tested."}, "notes": ["Masses are in electron masses, at the polar phonons' energy from each band edge, and α is the Fröhlich coupling. The model leaves out short-range forces, which can trap a carrier whatever its α.", "The remaining notes are on the crystal's structure and ground state.", "The gap of a halide in r²SCAN is typically 25 to 35% too narrow, by our tests."], "caution": "Some of these results are doubtful; see the notes after them.", "structure": {"cell": {"a": 5.999, "c": 9.617}, "sites": [["Rb", "2a", 0, 0, 0], ["Rb", "2b", "1/3", "2/3", 0.2256], ["Ti", "2b", "1/3", "2/3", 0.8399], ["F", "6c", 0.1818, 0.8182, 0.7347], ["F", "6c", 0.4787, 0.5213, 0.9556]], "relaxed_in": "r²SCAN", "starting_structure": "a calculated one from the Materials Cloud three-dimensional crystals database, as copied in the data set Massive Atomic Diversity"}, "values": {"electron_frohlich_coupling": null, "electron_polaron_binding_meV": null, "electron_polaron_mass_m_e": null, "hole_frohlich_coupling": 21.6, "hole_polaron_binding_meV": null, "hole_polaron_mass_m_e": null, "mean_longitudinal_polar_phonon_meV": 35}, "ground_state": {"method": "r²SCAN", "program": "dft", "energy_above_hull_meV_per_atom": 8, "magnetic_order": "none"}, "notes_on_the_results": {"notes": ["ε∞ is 2.20 and ε₀ is 6.58, and 1/ε∞ − 1/ε₀, as a mean over directions, is 0.302. The longitudinal polar modes that screen most lie between 17 and 81 meV. One mean stands for them only roughly.", "Electrons, at L: the conductivity mass is 24, and α uses ⟨√m⟩² = 33, over 2 bands. Summed over the polar modes, α is 36.76, and with a mean phonon of 35 meV the length √(ħ/2mω) is 1.8 Å. The polaron is bound by 5140 meV, and its mass is 1600000. With the band's anisotropy, the coupling is taken to add to the polaron's mass as α = 42.99 would in a round band. The bands' mixing, which is left out, would make the polaron heavier. By direction and band, the masses run from about 13 to 200 or more, so one mass stands for them only roughly. The polaron's binding and mass are unsure, since so strongly coupled a carrier may well trap itself and hop, which a large polaron's model doesn't describe. None of these numbers for the electrons counts as a value, since in r²SCAN another valley at Γ, or a flat stretch of the band, lies within 0.05 eV of their edge, and the model leaves that out.", "Holes, at Γ: the conductivity mass is 15, and α uses ⟨√m⟩² = 11, over 3 bands. Summed over the polar modes, α is 21.58, and with a mean phonon of 35 meV the length √(ħ/2mω) is 3.1 Å. The polaron is bound by 1840 meV, and its mass is 63000. The bands' mixing, which is left out, would make the polaron heavier. By direction and band, the masses run from about 4.4 to 40 or more, so one mass stands for them only roughly. The polaron's binding and mass count as no value, since so strongly coupled a carrier may well trap itself and hop, which a large polaron's model doesn't describe.", "The remaining notes are on the crystal's structure and ground state.", "The crystal lies 8 meV per atom above another structure of this formula, one built by analogy with a form of Rb₂HfF₆, in space group P-3m1."]}, "run_times": {"this_property": ["r²SCAN DFPT Γ-point phonons, permittivity and Born charges with their ground state (18 atoms, 48 k-points, further k-points of its own for the field's response): 30 s on 16 vCPUs (AMD EPYC).", "r²SCAN single point with band energies, 2 runs (18 atoms, 48 k-points): 7 s (bands at 42 k-points) and 9 s (bands at 49 k-points) on 16 vCPUs (AMD EPYC).", "r²SCAN single point with band energies, 2 runs (18 atoms, 48 k-points, bands at 3 k-points): 12 to 13 s each on 4 vCPUs (Intel Xeon).", "Together these used 14 vCPU-minutes."]}}